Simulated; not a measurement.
{"formula": "Al4CO4", "space_group": "Cmc2_1", "property": "electric field gradients and quadrupole couplings", "method": {"name": "r²SCAN", "program": "dft", "known_error": "In our tests on 74 crystals, 83 quadrupole couplings of various elements lay typically 10% from the measured ones, and within 25% four times in five, though small ones can be far off."}, "notes": ["The gradients are for atoms at rest. Vzz is the tensor's principal value of largest size. A coupling is the size of eQVzz/h, for the isotope's tabulated quadrupole moment Q (Stone, IAEA, INDC(NDS)-0833, 2021). A site's number counts its element's sites in the structure's order.", "The remaining notes are on the crystal's structure and ground state.", "The gap in r²SCAN is typically 20 to 30% too narrow, by our tests."], "structure": {"cell": {"a": 5.737, "b": 8.538, "c": 9.095}, "sites": [["Al", "4a", 0, 0.0619, 0], ["Al", "4a", 0, 0.3986, 0.0804], ["Al", "8b", 0.2288, 0.3359, 0.7904], ["C", "4a", 0, 0.1952, 0.1747], ["O", "4a", 0, 0.1952, 0.8448], ["O", "4a", 0, 0.4419, 0.7008], ["O", "8b", 0.2449, 0.0652, 0.4661]], "relaxed_in": "r²SCAN", "starting_structure": "a measured one from the Crystallography Open Database"}, "values": {"sites": {"Al1": {"Vzz_1e21_V_per_m2": -2.95, "asymmetry": 0.01, "Vzz_axis": "towards a neighbouring C", "isotope": "27Al", "quadrupole_coupling_size_MHz": 10.5, "highest_NQR_line_MHz": 3.14}, "Al2": {"Vzz_1e21_V_per_m2": -3.23, "asymmetry": 0.14, "Vzz_axis": "towards a neighbouring C", "isotope": "27Al", "quadrupole_coupling_size_MHz": 11.5, "highest_NQR_line_MHz": 3.42}, "Al3": {"Vzz_1e21_V_per_m2": -4.98, "asymmetry": 0.39, "Vzz_axis": "towards a neighbouring C", "isotope": "27Al", "quadrupole_coupling_size_MHz": 17.7, "highest_NQR_line_MHz": 5.15}, "C": {"Vzz_1e21_V_per_m2": 0.46, "asymmetry": 0.15}, "O1": {"Vzz_1e21_V_per_m2": -3.85, "asymmetry": 0.15, "isotope": "17O", "quadrupole_coupling_size_MHz": 2.38, "highest_NQR_line_MHz": 0.712}, "O2": {"Vzz_1e21_V_per_m2": -3.97, "asymmetry": 0.2, "isotope": "17O", "quadrupole_coupling_size_MHz": 2.46, "highest_NQR_line_MHz": 0.732}, "O3": {"Vzz_1e21_V_per_m2": -4.62, "asymmetry": 0.21, "isotope": "17O", "quadrupole_coupling_size_MHz": 2.86, "highest_NQR_line_MHz": 0.851}}}, "ground_state": {"method": "r²SCAN", "program": "dft", "energy_above_hull_meV_per_atom": 0, "magnetic_order": "none"}, "notes_on_the_results": {"notes": ["By Löwdin's projections, Al1's p orbital along the axis of Vzz holds 0.47 electrons, and the two across it 0.37 each on average; Al2's p orbital along the axis of Vzz holds 0.47 electrons, and the two across it 0.37 each on average; Al3's p orbital along the axis of Vzz holds 0.51 electrons, and the two across it 0.36 each on average. These counts move charge from anions to cations, so they compare only between sites with like neighbours, and to about 0.03 electron. So small an imbalance says little about the gradient."]}, "run_times": {"this_property": ["r²SCAN single point with electric field gradients (18 atoms, 180 k-points): 12 s on 4 vCPUs (AMD EPYC).", "r²SCAN single point (18 atoms, 180 k-points): 14 s on 4 vCPUs (AMD EPYC).", "Together these used 1.7 vCPU-minutes."]}}